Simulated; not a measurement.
{"material": "amorphous Ge₂₁Si₁₂S₆₇", "family": "chalcogenide glasses", "design": {"Ge": 21, "As": 0, "Sb": 0, "Si": 12, "Ga": 0, "chalcogens": {"S": 100}}, "nominal_atomic_percent": {"Ge": 21, "Si": 12, "S": 67.0}, "method": "A learned potential (a NEP fitted to r²SCAN-D3) cooled 16 melts of about 400 atoms from 1400 K at 0.5 K/ps in LAMMPS. The melts were cooled under 0.1 GPa, which was then released. The densities and neighbours are the potential's, at 300 K, over the 16 that stayed amorphous. The mean coordination counts an atom's neighbours, which lie within 1.18 times the sum of the covalent radii. The neighbours are counted in the same way. The rest are means over small cells, which the potential quenched faster. r²SCAN-D3 in the DFT code relaxed the atoms without spin, in a cell whose volume the potential had set, and HSE06 was run on the result. A gap lies between a cell's highest filled and lowest empty levels at Γ. The gap without tail states leaves about four orbitals per hundred atoms out of each band. The formation energy is from the elements' crystals, with no correction. The quench is many orders of magnitude faster than any real melt's, and the glass has no hydrogen or pores, so a deposited film may be denser or lighter. This composition may crystallise or unmix when it is really melted. In tests r²SCAN-D3 lowered the potential's resting cells by 20 to 75 meV/atom, so the potential's structures are approximate.", "check_against_measurements": {"summary": "This method's density was compared with 44 bulk chalcogenide glasses. It was 5% low on average and 12% low at worst, and a change between any two was off by 4.4% (root mean square). Between like glasses of one series it did no better than keeping the volume of an atom constant. The error follows the composition, for a reason that is unchecked. Ge–As–Se glasses with at most 25% Ge and at least 60% Se were 6 to 10% too light and GeS₂ 12%, while selenides with 33 to 40% Ge were within 2%, glasses with Ga within about 3%, and tellurides 0 to 5% too light. The number density is the same quantity over the known mean mass, so it has the same errors. No deposited film was compared, and nor was any gap, formation energy or coordination number.", "properties": {"density": {"bar": "met", "least_change_taken_as_resolved": "13%"}, "number density": {"bar": "met", "least_change_taken_as_resolved": "13%"}}}, "density_g_per_cm3": {"mean": 2.072, "standard_error": 0.021}, "atoms_per_nm3": {"mean": 31.111, "standard_error": 0.309}, "mean_coordination": {"mean": 2.663, "standard_error": 0.003}, "formation_energy_ev_per_atom": {"mean": -0.395, "standard_error": 0.007}, "r2scan_gap_ev": {"mean": 0.876, "standard_error": 0.271}, "r2scan_gap_without_tail_states_ev": {"mean": 2.487, "standard_error": 0.132}, "hse06_gap_ev": {"mean": 1.286, "standard_error": 0.379}, "hse06_gap_without_tail_states_ev": {"mean": 3.195, "standard_error": 0.134}, "each_glass_density_g_per_cm3": [1.925, 2.059, 2.123, 2.151, 2.086, 2.076, 2.125, 1.982, 2.034, 2.073, 2.193, 2.161, 1.908, 2.061, 2.033, 2.158], "neighbours": {"Ge": {"Ge": {"number": 0.058, "distance_angstrom": 2.679}, "Si": {"number": 0.015, "distance_angstrom": 2.697}, "S": {"number": 3.904, "distance_angstrom": 2.246}}, "Si": {"Ge": {"number": 0.026, "distance_angstrom": 2.697}, "Si": {"number": 0.031, "distance_angstrom": 2.6}, "S": {"number": 4.0, "distance_angstrom": 2.138}}, "S": {"Ge": {"number": 1.224, "distance_angstrom": 2.246}, "Si": {"number": 0.716, "distance_angstrom": 2.138}, "S": {"number": 0.061, "distance_angstrom": 2.062}}}, "small_cells": {"asked": 6, "relaxed": 6, "with_hse06": 6, "whose_relaxation_ended_early": 0, "with_crystalline_order": 0}, "run_times": ["a learned potential's quench at 0.5 K/ps in LAMMPS, 4 melts to a run, 4 runs (400 atoms): 5,088 to 7,165 s each on 4 vCPUs (AMD EPYC, Intel Xeon).", "a learned potential's quench of 6 small cells in LAMMPS (81 atoms): 200 s on 4 vCPUs (AMD EPYC).", "r²SCAN-D3 relaxation, 6 runs (80 to 82 atoms): 71 to 868 s each on 16 vCPUs (AMD EPYC, Intel Xeon).", "r²SCAN-D3 single point, 6 runs (80 to 82 atoms): 8 to 15 s each on 16 vCPUs (AMD EPYC, Intel Xeon).", "HSE06 single point, 6 runs (80 to 82 atoms): 17 to 53 s each on 16 vCPUs (AMD EPYC, Intel Xeon)."]}